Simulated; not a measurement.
{"defect": "a dangling bond on Si, backed by two C and one N", "passivant": "Al in place of the Si", "place": "0.7 Å into the 4H-SiC from interface 2, 4H-SiC(11-20) under nitrided SiO₂", "stack": "nitrided SiO₂ on 4H-SiC(11-20)", "series": ["one dangling bond's passivants (at H164, a dangling bond on Si, backed by two C and one N) in a stack of nitrided SiO₂ on 4H-SiC(11-20), by the passivant"], "model": "The clean cell has 251 atoms and is 10.7 × 10.1 Å in the plane. It repeats 15 Å of 4H-SiC and 12 Å of amorphous SiO₂, with no vacuum. In the plane the 4H-SiC has r²SCAN's lattice constant (a = 3.078 Å). The film is one small, fully bonded network of about 2.3 g/cm³, which stands in for the glass. Each face has seven Si–O and one C–Si bonds to the film, with six threefold N atoms in place of C. The cell is one of 48 networks that were annealed by switching bonds under a model of springs, with four H atoms on chosen sorts of site. The learned potential PET-MAD relaxed the lowest, and r²SCAN chose among eight for a low energy, a clean gap, a small field in the channel and a usual density. The cell was aged until 47 anneals and pushes with PET-MAD proposed nothing that r²SCAN put 0.01 eV lower. r²SCAN then relaxed its atoms and its period. A real interface has many local structures, and this is only one.", "method": "Plane-wave PAW DFT in our DFT code, with waves that fade out about a cutoff of 510 eV and end at 561, the one k-point (¼, ¼, ¼) and 0.01 eV of Gaussian smearing. The meta-GGA r²SCAN and the screened hybrid HSE06 each relaxed all the atoms, at a fixed lattice. The learned potential PET-MAD, which knows no charge, relaxed 12 starts of the bare defect and 16 with the passivant, and proposed their forms. Rough neutral single points, and then the relaxed states' orbitals, suggested which charges could be stable with the Fermi level between about -1.6 and 4.7 eV on HSE06's scale below. No charge past ±4 was tried, nor past ±2 in a cell that differs from the clean one only by an O atom or an added H. r²SCAN relaxed the likeliest forms, and any that were built by rule, with the charge +1, 0 or −1 when bare and +2, +1, 0, −1 or −2 with the passivant. HSE06 relaxed the lowest of them, and further starts. Each charge's lowest state was then solved again with a free spin and a search for lower electronic states. A charge counts only if it stays at the defect, and its periodic images are removed by this study's own solution of Komsa and Pasquarello's model for layered dielectrics. The single points are only of the charges that HSE06 holds. So small a cell can't show a shallow level. A layer's band edges are calculated apart, in the same functional on a k-mesh, and lined up by the potential at its inner atoms. They are the bulk material's, and lack a thin layer's confinement, though a monolayer's are those of the lone sheet. A crystal's have r²SCAN's shift from spin–orbit coupling, which nothing else has, and a glass's lie in the tails of its bands. No energy has vibrations or temperature.", "known_errors": "Against 10 measured activation energies of H₂'s reaction with dangling bonds and of the H's loss, with zero-point terms, HSE06 was 0.35 eV off on average (16% of their size). That missed our marks, but beat predicting no change between like cases. The others' mean misses were: HISS 0.36 eV (17%), r²SCAN 0.39 eV (18%). At the Si and Ge of a channel, its barriers counted from H₂ in the gas were on average 0.33 eV too low (21%), and its energies to free an H atom 0.48 eV too high (18%). Some of the measured barriers count from H₂ dissolved in the oxide, which could move that first error by 0.1 eV (6%) either way. Those are all in Si, SiGe, SiC or SiO₂, and no other material's, passivant's or step's energy was checked. r²SCAN's anharmonic X–H stretches were on average 2.6% from 12 measured ones, some of them on free surfaces. That failed our check, as it did no better between like cases than predicting no change. Against 10 measured levels of dangling bonds at Si and SiC under SiO₂, HSE06 was 0.58 eV off on average (28% of the gap). That failed our check, as it did no better between like cases than predicting no change. On Si its +1/0 levels were on average 0.31 eV too low (28%), and its 0/−1 levels 0.13 eV too high (12%). On SiC those of a C adatom over a second-layer C, which may not be the measured centre, were 2.01 eV too high (62%). On the hollow site, which was tried afterwards, its +1/0 level was 0.43 eV too low (13%), and its 0/−1 level 0.92 eV too high (28%). Against 46 measured levels of main-group defects in bulk crystals, placed in the middle of such stacks' channels, HSE06 gave a value for 43, and was 0.13 eV off on average (7% of the gap). That missed our marks, but beat predicting no change between like cases. Against 24 measured levels of transition metals placed likewise, HSE06 was 0.18 eV off on average (13% of the gap). That passed our check. Against 9 measured levels in insulators, which are less surely assigned, HSE06 gave a value for 7, and was 0.54 eV off on average (8% of the insulator's calculated gap), mostly too low. That missed our marks, but beat predicting no change between like cases. Against 36 measured valence offsets at insulators, HSE06 was 0.73 eV off on average (36% of their size), mostly too low. That missed our marks, but beat predicting no change between like cases. HSE06's isotropic hyperfine couplings were a median of 22% from 9 measured ones. That missed our marks, but beat predicting no change between like cases. A 4×4 k-mesh moved r²SCAN's formation energies of seven defects by up to 0.03 eV (about 1%) in a stack on Si that is 12 Å wide, and a Si vacancy's by 0.18 eV (about 5%) in one of 11 Å. The search for forms had one round unless the method says two, and it can miss a lower one, above all in a glass. After one round, a harder search put some charge over 0.1 eV lower in r²SCAN in 18 of 70 random defects, by 0.55 eV on average (19% of those formation energies) and up to 1.3. After two, a third round did so in 8 of 50 others, by 0.47 eV on average (23% of those formation energies) and up to 1.0. A state with fewer than two unpaired electrons had our DFT code's light search for lower electronic states, and its standard one lowered none of 180 such states. In 139 defects, VASP's r²SCAN levels on the same structures differed by 0.02 eV on average (0.8% of the first layer's HSE06 gap). In 73 cases drawn at random, a wider search from another seed found a passivated form over 0.1 eV lower in r²SCAN for 21, by up to 3.44 eV (74% of its binding energy). In 69 cases, VASP's r²SCAN binding energy on the same structures differed by 0.03 eV on average (0.5%).", "notes": ["Where a charge has rebonded, that goes into its binding and reaction energies too.", "With the passivant: In HSE06's charge +1 every held start rebonded, so that the defect left the site at which it was made, or spread into the glass. A level to a charge that stayed includes that rearrangement, which needn't be undone when the carrier returns.", "With the passivant: At a level outside the gap of 4H-SiC, one of the two charges would in time give its carrier to those bands. It stays at the defect here, since this thin cell's gap is wider or its own atoms hold it."], "conventions": "Edges, levels and orbitals count from each functional's own valence edge of 4H-SiC, where that layer comes nearest to the bare defect. A built-in field makes that edge vary with depth, which moves any energy that changes the charge. A binding energy is what it takes to remove the passivant, and a reaction energy is negative where passivation gives energy off. A solid element has its r²SCAN structure, a dense k-mesh, and no spin unless it's Cr, Mn, Fe, Co or Ni. A hybrid's energy for a metal is a doubtful zero, as the program often warned there of an unstable state, and its search lowered Co and Ni by 0.1 to 0.3 eV an atom. An energy at an edge or at mid-gap has the Fermi level there in 4H-SiC, and each defect in its lowest held charge. Atoms keep their numbers in the clean stack, added ones follow those, and z runs across the layers. Each near atom is at its periodic image nearest the defect, so a bond may cross the cell's edge. An IAO charge is an atom's charge in our DFT code's intrinsic atomic orbitals.", "band_edges_eV": {"HSE06": {"4H-SiC": {"valence": 0.0, "conduction": 3.13}, "amorphous SiO₂": {"valence": -2.6, "conduction": 4.88}}, "HISS": {"4H-SiC": {"valence": 0.0, "conduction": 3.67}, "amorphous SiO₂": {"valence": -2.97, "conduction": 5.57}}, "TASK": {"4H-SiC": {"valence": 0.0, "conduction": 2.96}, "amorphous SiO₂": {"valence": -2.42, "conduction": 6.07}}, "r²SCAN": {"4H-SiC": {"valence": 0.0, "conduction": 2.6}, "amorphous SiO₂": {"valence": -2.16, "conduction": 4.2}}, "G₀W₀ from HSE06, in the bulk crystal, on HSE06's scale, with no like correction to the defect's levels": {"known_error": "G₀W₀'s edges aren't shown to be better than the hybrids'. It has no vertex terms or vibrations, its gap of Si is 1.41 eV, or 26% over the 1.12 measured at room temperature, and a start from r²SCAN made seven crystals' gaps 6 to 15% narrower.", "4H-SiC": {"valence": -0.68, "conduction": 3.01}}}, "reaction_energy_at_mid-gap_eV": {"exchanging atoms with fcc Al and Si": {"HSE06": -1.13, "HISS": -1.2, "r²SCAN": -1.1}}, "effect on the gap of 4H-SiC": {"bare, it has a deep level in the gap; with the passivant, it is neutral across the gap": ["HSE06", "r²SCAN"], "bare, it has a deep level in the gap; with the passivant, it has a deep level in the gap": ["HISS", "TASK"]}, "lowest_held_charges_as_the_Fermi_level_rises_through_that_gap": {"bare": {"HSE06": ["+1", "0", "−1"], "HISS": ["+1", "0", "−1"], "TASK": ["+1", "0", "−1"], "r²SCAN": ["+1", "0", "−1"]}, "passivated": {"HSE06": ["0"], "HISS": ["0", "−1"], "TASK": ["0", "−1"], "r²SCAN": ["0"]}}, "charge_transition_levels_eV": {"bare": {"+1/0": {"HSE06": 1.41, "HISS": 1.66, "TASK": 1.07, "r²SCAN": 0.93}, "0/−1": {"HSE06": 2.77, "HISS": 3.23, "TASK": 2.63, "r²SCAN": 2.37}}, "passivated": {"+1/0": {"HSE06": -1.59, "HISS": -1.32, "TASK": -1.98, "r²SCAN": -1.89}, "0/−1": {"HSE06": 3.23, "HISS": 3.6, "TASK": 2.94, "r²SCAN": 2.7}}}, "agreement_of_the_functionals": {"all_give_the_reaction_with_the_elements_one_sign": true}, "bare_at_mid-gap_in_HSE06": [{"charge": "0", "net_spin_moment_mu_B": 1, "atoms": [{"atom": "Si1", "bonds_angstrom": {"N2": 1.78, "C20": 1.91, "C8": 1.935}, "bond_angles_degrees": [106.2, 108.5, 115.8], "iao_charge": 0.86, "iao_charge_in_the_clean_stack": 1.02}], "largest_move_of_a_host_atom_angstrom": {"within 5 Å": 0.01, "beyond": 0.01}, "hirshfeld_spins": {"Si1": 0.6}, "hyperfine_couplings_MHz": [{"atom": "Si1", "isotope": "Si-29", "isotropic": -722.8, "principal_values": [-861.8, -653.7, -652.9]}, {"atom": "C20", "isotope": "C-13", "isotropic": 35.4, "principal_values": [29.4, 29.8, 47.1]}, {"atom": "C8", "isotope": "C-13", "isotropic": 34.1, "principal_values": [28.0, 28.3, 46.1]}, {"atom": "Si21", "isotope": "Si-29", "isotropic": -26.0, "principal_values": [-31.3, -23.6, -23.0]}], "localised_orbitals": [{"eV": 0.82, "spin": "up", "filling": 1.0, "share_on_the_near_atoms": 0.86, "largest_shares": {"Si1": 0.5, "C20": 0.09, "C8": 0.08}}, {"eV": 3.35, "spin": "down", "filling": 0.0, "share_on_the_near_atoms": 0.79, "largest_shares": {"Si1": 0.46}}], "included_correction_for_periodic_images_eV": 0.0}], "passivated_in_HSE06": [{"charge": "+1", "net_spin_moment_mu_B": 1, "atoms": [{"atom": "Al252", "bonds_angstrom": {"N2": 1.741, "O213": 1.922, "C8": 1.945}, "bond_angles_degrees": [87.0, 121.2, 143.9], "iao_charge": 1.17}, {"atom": "C20", "bonds_angstrom": {"Si29": 1.854, "Si19": 1.864, "Si33": 1.868}, "bond_angles_degrees": [112.8, 112.8, 116.9], "iao_charge": -0.83, "iao_charge_in_the_clean_stack": -1.07}], "new_bonds_angstrom": {"N2–Al252": 1.74, "C8–Al252": 1.94, "O213–Al252": 1.92}, "largest_move_of_a_host_atom_angstrom": {"within 5 Å": 0.35, "beyond": 0.13}, "hirshfeld_spins": {"C20": 0.59}, "hyperfine_couplings_MHz": [{"atom": "C20", "isotope": "C-13", "isotropic": 96.8, "principal_values": [33.1, 33.3, 224.0]}, {"atom": "Si29", "isotope": "Si-29", "isotropic": 36.8, "principal_values": [35.1, 36.4, 38.9]}, {"atom": "Si19", "isotope": "Si-29", "isotropic": 31.9, "principal_values": [26.8, 32.9, 36.0]}, {"atom": "Si33", "isotope": "Si-29", "isotropic": 33.6, "principal_values": [32.4, 33.5, 35.0]}], "localised_orbitals": [{"eV": 1.49, "spin": "down", "filling": 0.0, "share_on_the_near_atoms": 0.62, "largest_shares": {"C20": 0.55}}, {"eV": 3.25, "spin": "up", "filling": 0.0, "share_on_the_near_atoms": 0.63, "largest_shares": {"Al252": 0.29, "C8": 0.06, "O229": 0.05}}, {"eV": 3.25, "spin": "down", "filling": 0.0, "share_on_the_near_atoms": 0.63, "largest_shares": {"Al252": 0.29, "C8": 0.06, "O229": 0.05}}], "included_correction_for_periodic_images_eV": 0.11}, {"charge": "0", "net_spin_moment_mu_B": 0, "atoms": [{"atom": "Al252", "bonds_angstrom": {"N2": 1.821, "C20": 1.944, "C8": 1.956}, "bond_angles_degrees": [109.9, 114.0, 123.3], "iao_charge": 1.04}], "new_bonds_angstrom": {"N2–Al252": 1.82, "C8–Al252": 1.96, "C20–Al252": 1.94}, "largest_move_of_a_host_atom_angstrom": {"within 5 Å": 0.13, "beyond": 0.03}, "included_correction_for_periodic_images_eV": 0.0, "near_atoms_angstrom": {"Al252": [0.0, 0.0, 0.0], "N2": [-0.22, 1.81, 0.04], "C20": [-1.09, -0.83, 1.38], "C8": [1.73, -0.86, -0.27], "Si17": [0.72, 2.37, 1.41], "Si21": [2.52, -0.2, 1.4], "Si33": [-0.18, -0.18, 2.94], "Si11": [-1.81, 2.49, -0.09], "Si29": [-2.84, -0.15, 1.41], "Si19": [-1.01, -2.7, 1.39], "Si7": [1.58, -2.78, -0.19], "Si176": [2.81, -0.01, -1.56], "C22": [2.49, 1.7, 1.42], "N6": [-0.07, -3.39, 0.07], "C34": [-0.15, 1.72, 2.95], "C40": [1.61, -0.82, 2.92], "O213": [2.85, 1.62, -1.32]}}, {"charge": "−1", "net_spin_moment_mu_B": 1, "atoms": [{"atom": "Al252", "bonds_angstrom": {"N2": 1.908, "C20": 2.061, "C8": 2.074}, "bond_angles_degrees": [102.1, 104.1, 113.6], "iao_charge": 0.52}], "new_bonds_angstrom": {"N2–Al252": 1.91, "C8–Al252": 2.07, "C20–Al252": 2.06}, "largest_move_of_a_host_atom_angstrom": {"within 5 Å": 0.12, "beyond": 0.05}, "hirshfeld_spins": {"Al252": 0.57}, "hyperfine_couplings_MHz": [{"atom": "Al252", "isotope": "Al-27", "isotropic": 891.4, "principal_values": [842.3, 843.5, 988.3]}, {"atom": "C8", "isotope": "C-13", "isotropic": 33.7, "principal_values": [30.0, 30.3, 40.8]}, {"atom": "C20", "isotope": "C-13", "isotropic": 29.8, "principal_values": [26.5, 26.8, 36.0]}, {"atom": "N2", "isotope": "N-14", "isotropic": 19.5, "principal_values": [17.8, 18.1, 22.6]}], "localised_orbitals": [{"eV": 2.88, "spin": "up", "filling": 1.0, "share_on_the_near_atoms": 0.84, "largest_shares": {"Al252": 0.55}}], "included_correction_for_periodic_images_eV": 0.07}], "charges_tried_and_not_held_with_the_passivant": {"HSE06": {"+2": "a hole lay in the stack's own filled states, wholly or in part", "−2": "an electron lay in the stack's own empty states, wholly or in part"}, "r²SCAN": {"+2": "a hole lay in the stack's own filled states, wholly or in part", "−2": "an electron lay in the stack's own empty states, wholly or in part"}}, "run_times": ["r²SCAN relaxation in our DFT code, 5 runs (250 to 251 atoms): 35 to 96 s each on 16 vCPUs (AMD EPYC).", "search of the defect's forms with the learned potential PET-MAD, 2 runs (250 atoms): 194 to 278 s each on 16 vCPUs (Intel Xeon).", "r²SCAN single point with a search for lower states in our DFT code, 4 runs (250 to 251 atoms): 76 to 328 s each on 16 vCPUs (AMD EPYC, Intel Xeon).", "r²SCAN rough single points on the proposed forms in our DFT code, 3 runs (250 atoms): 66 to 89 s each on 16 vCPUs (Intel Xeon, Intel Xeon 6975P-C).", "HSE06 relaxation in our DFT code (251 atoms): 246 s on 16 vCPUs (AMD EPYC).", "HSE06 single point with a search for lower states in our DFT code, 4 runs (250 to 251 atoms): 25 to 39 s each on one H200.", "HSE06 relaxation in our DFT code, 3 runs (250 atoms): 13 to 22 s each on one H200.", "HISS single point with a search for lower states in our DFT code, 4 runs (250 to 251 atoms): 39 to 83 s each on one H200.", "TASK single point with a search for lower states in our DFT code, 4 runs (250 to 251 atoms): 71 to 154 s each on 16 vCPUs (AMD EPYC).", "r²SCAN relaxation in our DFT code, 12 runs (250 atoms): 11 to 27 s each on one H100.", "r²SCAN single point with a search for lower states in our DFT code, 7 runs (250 atoms): 11 to 20 s each on one H100.", "HSE06 relaxation in our DFT code, 5 runs (250 atoms): 14 to 21 s each on one H100.", "HSE06 single point with a search for lower states in our DFT code, 5 runs (250 atoms): 27 to 49 s each on one H100.", "HISS single point with a search for lower states in our DFT code, 3 runs (250 atoms): 42 to 66 s each on one H100.", "TASK single point with a search for lower states in our DFT code, 3 runs (250 atoms): 11 to 16 s each on one H100."]}